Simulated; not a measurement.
{"material": "TiSb₂ on AlN(0001)", "family": "contacts to nitride semiconductors", "design": {"semiconductor": "AlN", "face": "(0001)", "contact": "TiSb2"}, "name": "TiSb₂ on AlN(0001)", "semiconductor": "AlN", "semiconductor_face": "(0001)", "contact": "TiSb2", "contact_structure": "relaxed from COD 8100156", "contact_space_group": "I4/mcm", "spin": "none, so any magnetic order is left out", "terminating_element": null, "segregated_element": null, "method": "Periodic cells of alternating semiconductor and contact, each with two interfaces and its own orientation of the contact, which takes the strain. The learned potential PET-MAD chose each cell's endings and arrangement. Our DFT code then relaxed all but the semiconductor's middle in r²SCAN (PAW, 480 eV). A barrier joins r²SCAN's Fermi level to the bulk's HSE06 band edges through the electrostatic potential in that middle, with spin–orbit coupling in the valence edge. It is the named face's, and the interface energy is the mean of that face's and the opposite one's. The interface energy is against the bulk semiconductor and the strained contact, whose strain energy is the learned potential's, at the chemical potentials given, which are in the middle of any range that is left free, and against the pure element for any added atoms. That with no reservoir has each cell at the potentials that favour it least, of those that the two crystals allow. A relaxation has settled once its forces are under 0.12 eV/Å and the next step promises under 0.03 eV, or once they are under 0.35 eV/Å and two steps have gained under 0.03 eV.", "check_against_measurements": {"summary": "This method failed its comparison with measurements on such contacts. Against published electron barriers of 13 contacts on GaN and AlN, it was 1.16 eV off (root mean square), though studies of n-type and p-type layers differ by more than that among themselves. Within one study, the difference between two contacts was 1.00 eV off, which is worse than the 0.42 eV of predicting none. AlGaN₂, BN, most compounds and interface energies are unchecked. That comparison came before the search was made to favour stoichiometric faces, and a rerun of most of its cases was still worse than predicting none. The calculated gaps of GaN and AlN are 3.15 and 5.61 eV, against a measured 3.43 (Liu et al., MRS Proceedings) and 6.02 (Physical Review B 82, 075208, 2010). So these values are this method's, and aren't known to be a real contact's.", "properties": {}}, "notes": ["on this polar face the barrier is rough, as the potential's slope in the semiconductor's middle is followed in a straight line to the face", "every interface is clean and at 0 K; the search lets the outer 3 to 4 Å of each crystal mix, which for a reactive metal can take up most or all of the contact, as that may be only 11 Å thick", "the search is short and can miss the lowest arrangement, and the barriers have no image lowering or band bending", "the k-mesh is shifted to leave out the zone's centre, so states at a band's very edge aren't sampled; a negative barrier means that the Fermi level lies in the band, and its size is rough", "VASP supplied the band edges' small steps from the k-mesh to the true extrema, and the spin–orbit shift", "in choosing the cells, any more or less N than a stoichiometric face has was priced at whichever end of the semiconductor's range of chemical potentials favours it least", "the search could add or remove outer atoms, so the element that meets the contact needn't be the one that usually ends this face"], "electron_barrier_eV": 2.11, "hole_barrier_eV": 3.5, "hse06_band_gap_eV": 5.61, "interface_energy_J_per_m2": 2.01, "interface_energy_with_no_reservoir_J_per_m2": 2.22, "values_are": "means over the cells", "cells_without_a_result": 0, "barrier_standard_error_eV": 0.19, "barrier_standard_error_is": "from the 0.27 eV by which such a contact's cells usually scatter", "chemical_potentials_against_the_elements_eV": {"Al": -1.63, "N": -1.63, "Ti": -0.63, "Sb": -0.32}, "cells": [{"contact_face": "(112)", "contact_strains_percent": [-1.6, -3.1], "area_angstrom2": 50.1, "formula": "Al54N54Sb23Ti13", "electron_barrier_eV": 1.95, "hole_barrier_eV": 3.66, "interface_energy_J_per_m2": 2.02, "rough_electron_barrier_at_the_opposite_face_eV": 2.62, "k_mesh": [6, 4, 1], "largest_force_eV_per_angstrom": 0.1, "relaxation_settled": true, "thickest_mixed_layer_angstrom": 0.0, "contact_atoms": 36, "contact_atoms_over_3.6_angstrom_from_the_semiconductors": 25, "structure_from_the_learned_potential": {"lattice_angstrom": [[0.0, 5.38, 0.0], [-9.318, 0.0, 0.0], [0.579, 1.879, 38.66]], "species": ["Sb", "Ti", "Sb", "Ti", "Sb", "Sb", "Sb", "Sb", "Ti", "Ti", "Ti", "N", "N", "N", "N", "N", "N", "Al", "Al", "Al", "Al", "Al", "Al", "N", "N", "N", "N", "N", "N", "Al", "Al", "Al", "Al", "Al", "Al", "N", "N", "N", "N", "N", "N", "Al", "Al", "Al", "Al", "Al", "Al", "N", "N", "N", "N", "N", "N", "Al", "Al", "Al", "Al", "Al", "Al", "N", "N", "N", "N", "N", "N", "Al", "Al", "Al", "Al", "Al", "Al", "N", "N", "N", "N", "N", "N", "Al", "Al", "Al", "Al", "Al", "Al", "N", "N", "N", "N", "N", "N", "Al", "Al", "Al", "Al", "Al", "Al", "N", "N", "N", "N", "N", "N", "Al", "Al", "Al", "Al", "Al", "Al", "N", "N", "N", "N", "N", "N", "Al", "Al", "Al", "Al", "Al", "Al", "Sb", "Sb", "Sb", "Sb", "Ti", "Ti", "Sb", "Sb", "Ti", "Ti", "Sb", "Sb", "Sb", "Sb", "Ti", "Sb", "Ti", "Sb", "Sb", "Sb", "Ti", "Sb", "Ti", "Sb", "Sb"], "cartesian_positions_angstrom": [[-3.302, 3.849, -15.32], [-8.985, 1.174, -15.184], [-0.444, 3.839, -15.079], [-4.13, 1.183, -15.075], [-6.522, 5.299, -14.229], [-2.067, 0.509, -13.186], [-4.461, 3.095, -12.59], [-8.034, 2.695, -12.387], [-8.886, -0.005, -12.404], [-1.562, 2.971, -12.335], [-4.666, 0.48, -11.735], [-9.265, 0.016, -10.374], [-1.578, 2.732, -10.358], [-6.103, 0.007, -10.324], [-3.237, 0.015, -10.264], [-4.675, 2.594, -10.18], [-7.745, 2.69, -10.17], [-1.576, 4.547, -9.757], [-0.008, 1.81, -9.71], [-7.705, 4.501, -9.697], [-3.095, 1.796, -9.638], [-6.227, 1.769, -9.603], [-4.669, 4.366, -9.551], [-1.553, 4.497, -7.854], [-0.017, 1.8, -7.819], [-7.754, 4.5, -7.808], [-3.087, 1.794, -7.765], [-6.219, 1.775, -7.734], [-4.665, 4.457, -7.711], [-0.002, 0.01, -7.201], [-7.778, 2.696, -7.186], [-1.546, 2.708, -7.181], [-3.093, -0.004, -7.167], [-6.22, 5.37, -7.131], [-4.657, 2.66, -7.133], [-6.216, 5.373, -5.258], [-7.773, 2.693, -5.293], [-3.098, 5.377, -5.282], [-4.657, 2.678, -5.26], [-0.002, 0.002, -5.304], [-1.549, 2.699, -5.292], [-7.773, 4.481, -4.673], [-0.001, 1.794, -4.68], [-4.656, 4.478, -4.671], [-6.22, 1.792, -4.67], [-1.548, 4.486, -4.673], [-3.098, 1.791, -4.672], [-7.765, 4.483, -2.781], [0.0, 1.793, -2.781], [-4.659, 4.483, -2.781], [-6.212, 1.793, -2.781], [-1.553, 4.483, -2.781], [-3.106, 1.793, -2.781], [-6.212, 5.38, -2.193], [-7.765, 2.69, -2.193], [-3.106, 5.38, -2.193], [-4.659, 2.69, -2.193], [0.0, 0.0, -2.193], [-1.553, 2.69, -2.193], [-6.212, 5.38, -0.294], [-7.765, 2.69, -0.294], [-3.106, 5.38, -0.294], [-4.659, 2.69, -0.294], [0.0, 0.0, -0.294], [-1.553, 2.69, -0.294], [-7.765, 4.483, 0.294], [0.0, 1.793, 0.294], [-4.659, 4.483, 0.294], [-6.212, 1.793, 0.294], [-1.553, 4.483, 0.294], [-3.106, 1.793, 0.294], [-7.765, 4.483, 2.193], [0.0, 1.793, 2.193], [-4.659, 4.483, 2.193], [-6.212, 1.793, 2.193], [-1.553, 4.483, 2.193], [-3.106, 1.793, 2.193], [-6.212, 5.38, 2.781], [-7.765, 2.69, 2.781], [-3.106, 5.38, 2.781], [-4.659, 2.69, 2.781], [0.0, 0.0, 2.781], [-1.553, 2.69, 2.781], [-6.212, 5.382, 4.691], [-7.768, 2.689, 4.693], [-3.103, 5.377, 4.7], [-4.656, 2.69, 4.697], [-0.005, -0.001, 4.696], [-1.552, 2.692, 4.7], [-7.766, 4.485, 5.247], [-0.0, 1.79, 5.257], [-4.661, 4.486, 5.252], [-6.213, 1.796, 5.249], [-1.552, 4.482, 5.269], [-3.102, 1.791, 5.254], [-6.212, 1.802, 7.173], [-7.763, 4.489, 7.161], [-3.099, 1.789, 7.18], [-9.314, 1.788, 7.185], [-4.667, 4.489, 7.178], [-1.553, 4.478, 7.215], [-4.653, 2.692, 7.702], [-7.766, 2.706, 7.712], [-1.547, 2.672, 7.734], [-3.119, 5.379, 7.734], [-6.224, 0.011, 7.715], [-9.299, 5.375, 7.74], [-4.646, 2.688, 9.634], [-7.76, 2.718, 9.64], [-6.234, 0.046, 9.651], [-3.141, 5.368, 9.684], [-9.29, 5.362, 9.683], [-1.542, 2.649, 9.693], [-1.551, 4.466, 10.153], [-4.714, 4.475, 10.218], [-9.28, 1.783, 10.218], [-3.12, 1.785, 10.231], [-6.216, 1.835, 10.142], [-7.73, 4.476, 10.337], [-5.848, 3.987, 12.688], [-1.827, 4.658, 12.793], [-8.615, 1.461, 12.901], [-3.361, 1.782, 13.014], [-8.425, 4.16, 13.578], [-5.992, 1.327, 14.072], [-1.323, 3.521, 15.353], [-4.465, 4.854, 15.792], [-8.309, 2.094, 15.824], [-3.616, 2.115, 15.907], [-7.326, 4.832, 15.976], [-1.306, 0.609, 16.681], [-5.959, 2.131, 17.449], [-2.747, 3.282, 18.451], [-8.291, 0.609, 18.442], [-9.203, 3.281, 18.408], [-3.63, 0.598, 18.453], [-5.955, 4.483, 19.164], [-1.303, 0.588, 20.218], [-7.38, 1.799, 20.986], [-3.689, 4.45, 20.964], [-4.571, 1.776, 21.004], [-8.24, 4.486, 20.982], [-1.311, 3.042, 21.689], [-5.973, 4.55, 22.947]]}, "structure_relaxed_in_r2scan": {"lattice_angstrom": [[0.0, 5.38, 0.0], [-9.318, 0.0, 0.0], [0.758, 1.892, 38.622]], "species": ["Sb", "Ti", "Sb", "Ti", "Sb", "Sb", "Sb", "Sb", "Ti", "Ti", "Ti", "N", "N", "N", "N", "N", "N", "Al", "Al", "Al", "Al", "Al", "Al", "N", "N", "N", "N", "N", "N", "Al", "Al", "Al", "Al", "Al", "Al", "N", "N", "N", "N", "N", "N", "Al", "Al", "Al", "Al", "Al", "Al", "N", "N", "N", "N", "N", "N", "Al", "Al", "Al", "Al", "Al", "Al", "N", "N", "N", "N", "N", "N", "Al", "Al", "Al", "Al", "Al", "Al", "N", "N", "N", "N", "N", "N", "Al", "Al", "Al", "Al", "Al", "Al", "N", "N", "N", "N", "N", "N", "Al", "Al", "Al", "Al", "Al", "Al", "N", "N", "N", "N", "N", "N", "Al", "Al", "Al", "Al", "Al", "Al", "N", "N", "N", "N", "N", "N", "Al", "Al", "Al", "Al", "Al", "Al", "Sb", "Sb", "Sb", "Sb", "Ti", "Ti", "Sb", "Sb", "Ti", "Ti", "Sb", "Sb", "Sb", "Sb", "Ti", "Sb", "Ti", "Sb", "Sb", "Sb", "Ti", "Sb", "Ti", "Sb", "Sb"], "cartesian_positions_angstrom": [[-3.371, 3.884, -15.369], [-9.071, 1.202, -15.195], [-0.51, 3.842, -15.086], [-4.18, 1.198, -15.169], [-6.577, 5.354, -14.236], [-2.225, 0.519, -13.161], [-4.428, 3.148, -12.64], [-8.008, 2.669, -12.34], [-8.996, -0.037, -12.413], [-1.515, 2.972, -12.329], [-4.647, 0.608, -11.682], [-9.271, 0.031, -10.352], [-1.566, 2.742, -10.331], [-6.109, 0.012, -10.261], [-3.218, 0.025, -10.192], [-4.672, 2.581, -10.135], [-7.743, 2.698, -10.128], [-1.569, 4.554, -9.747], [-0.009, 1.82, -9.706], [-7.704, 4.518, -9.699], [-3.08, 1.807, -9.621], [-6.226, 1.767, -9.579], [-4.668, 4.37, -9.57], [-1.548, 4.496, -7.819], [-0.015, 1.799, -7.79], [-7.759, 4.502, -7.781], [-3.081, 1.802, -7.728], [-6.223, 1.779, -7.695], [-4.664, 4.458, -7.696], [-0.001, 0.011, -7.198], [-7.78, 2.7, -7.187], [-1.541, 2.711, -7.176], [-3.095, -0.002, -7.18], [-6.217, 5.369, -7.139], [-4.655, 2.665, -7.14], [-6.215, 5.373, -5.248], [-7.773, 2.695, -5.277], [-3.098, 5.377, -5.273], [-4.655, 2.681, -5.248], [-0.002, 0.005, -5.287], [-1.547, 2.701, -5.274], [-7.772, 4.483, -4.681], [-0.0, 1.796, -4.687], [-4.654, 4.48, -4.682], [-6.218, 1.793, -4.684], [-1.549, 4.488, -4.682], [-3.098, 1.792, -4.684], [-7.765, 4.483, -2.781], [0.0, 1.793, -2.781], [-4.659, 4.483, -2.781], [-6.212, 1.793, -2.781], [-1.553, 4.483, -2.781], [-3.106, 1.793, -2.781], [-6.212, 5.38, -2.193], [-7.765, 2.69, -2.193], [-3.106, 5.38, -2.193], [-4.659, 2.69, -2.193], [0.0, 0.0, -2.193], [-1.553, 2.69, -2.193], [-6.212, 5.38, -0.294], [-7.765, 2.69, -0.294], [-3.106, 5.38, -0.294], [-4.659, 2.69, -0.294], [0.0, 0.0, -0.294], [-1.553, 2.69, -0.294], [-7.765, 4.483, 0.294], [0.0, 1.793, 0.294], [-4.659, 4.483, 0.294], [-6.212, 1.793, 0.294], [-1.553, 4.483, 0.294], [-3.106, 1.793, 0.294], [-7.765, 4.483, 2.193], [0.0, 1.793, 2.193], [-4.659, 4.483, 2.193], [-6.212, 1.793, 2.193], [-1.553, 4.483, 2.193], [-3.106, 1.793, 2.193], [-6.212, 5.38, 2.781], [-7.765, 2.69, 2.781], [-3.106, 5.38, 2.781], [-4.659, 2.69, 2.781], [0.0, 0.0, 2.781], [-1.553, 2.69, 2.781], [-6.213, 5.381, 4.677], [-7.767, 2.69, 4.679], [-3.108, 5.378, 4.689], [-4.659, 2.691, 4.683], [-0.006, -0.001, 4.685], [-1.554, 2.691, 4.686], [-7.765, 4.485, 5.261], [0.0, 1.793, 5.269], [-4.667, 4.484, 5.271], [-6.215, 1.793, 5.263], [-1.556, 4.482, 5.278], [-3.108, 1.793, 5.267], [-6.216, 1.798, 7.157], [-7.763, 4.489, 7.153], [-3.109, 1.79, 7.17], [-9.312, 1.793, 7.172], [-4.679, 4.484, 7.176], [-1.559, 4.477, 7.195], [-4.668, 2.685, 7.749], [-7.757, 2.707, 7.752], [-1.551, 2.669, 7.756], [-3.13, 5.376, 7.753], [-6.232, 0.017, 7.77], [-9.302, 5.376, 7.755], [-4.66, 2.679, 9.648], [-7.755, 2.725, 9.642], [-6.24, 0.05, 9.676], [-3.148, 5.361, 9.663], [-9.303, 5.368, 9.654], [-1.546, 2.644, 9.678], [-1.553, 4.468, 10.157], [-4.719, 4.47, 10.242], [-9.27, 1.784, 10.222], [-3.126, 1.776, 10.255], [-6.232, 1.832, 10.304], [-7.752, 4.484, 10.386], [-5.832, 3.913, 12.677], [-1.786, 4.574, 12.756], [-8.44, 1.397, 12.802], [-3.308, 1.712, 12.994], [-8.406, 4.142, 13.546], [-5.908, 1.271, 14.016], [-1.231, 3.4, 15.339], [-4.395, 4.794, 15.766], [-8.192, 2.03, 15.813], [-3.552, 2.062, 15.889], [-7.25, 4.759, 15.945], [-1.189, 0.559, 16.608], [-5.866, 2.043, 17.464], [-2.644, 3.229, 18.43], [-8.185, 0.566, 18.401], [-9.096, 3.244, 18.389], [-3.514, 0.54, 18.387], [-5.855, 4.449, 19.138], [-1.202, 0.588, 20.157], [-7.269, 1.826, 20.949], [-3.59, 4.51, 20.892], [-4.456, 1.829, 20.919], [-8.126, 4.508, 20.936], [-1.201, 3.063, 21.64], [-5.866, 4.602, 22.909]]}}, {"contact_face": "(101)", "contact_strains_percent": [2.0, -3.4], "area_angstrom2": 58.5, "formula": "Al63N63Sb22Ti14", "electron_barrier_eV": 2.26, "hole_barrier_eV": 3.34, "interface_energy_J_per_m2": 2.01, "rough_electron_barrier_at_the_opposite_face_eV": 2.18, "k_mesh": [6, 4, 1], "largest_force_eV_per_angstrom": 0.168, "relaxation_settled": true, "thickest_mixed_layer_angstrom": 0.0, "contact_atoms": 36, "contact_atoms_over_3.6_angstrom_from_the_semiconductors": 23, "structure_from_the_learned_potential": {"lattice_angstrom": [[0.0, 5.38, 0.0], [-10.871, -2.69, 0.0], [5.281, 1.483, 36.268]], "species": ["Sb", "Sb", "Ti", "Ti", "Sb", "Sb", "Sb", "Sb", "Ti", "Ti", "Ti", "Ti", "N", "N", "N", "N", "N", "N", "N", "Al", "Al", "Al", "Al", "Al", "Al", "Al", "N", "N", "N", "N", "N", "N", "N", "Al", "Al", "Al", "Al", "Al", "Al", "Al", "N", "N", "N", "N", "N", "N", "N", "Al", "Al", "Al", "Al", "Al", "Al", "Al", "N", "N", "N", "N", "N", "N", "N", "Al", "Al", "Al", "Al", "Al", "Al", "Al", "N", "N", "N", "N", "N", "N", "N", "Al", "Al", "Al", "Al", "Al", "Al", "Al", "N", "N", "N", "N", "N", "N", "N", "Al", "Al", "Al", "Al", "Al", "Al", "Al", "N", "N", "N", "N", "N", "N", "N", "Al", "Al", "Al", "Al", "Al", "Al", "Al", "N", "N", "N", "N", "N", "N", "N", "Al", "Al", "Al", "Al", "Al", "Al", "Al", "N", "N", "N", "N", "N", "N", "N", "Al", "Al", "Al", "Al", "Al", "Al", "Al", "Sb", "Sb", "Sb", "Sb", "Ti", "Ti", "Sb", "Sb", "Ti", "Ti", "Sb", "Sb", "Sb", "Sb", "Ti", "Ti", "Sb", "Sb", "Sb", "Sb", "Ti", "Ti", "Sb", "Sb"], "cartesian_positions_angstrom": [[-5.407, 1.257, -14.667], [0.002, 5.186, -14.515], [-4.613, 3.915, -14.419], [-10.07, -0.244, -14.469], [-7.571, -1.605, -14.104], [-2.163, 2.381, -13.736], [-8.43, 1.095, -12.826], [-2.835, -0.221, -12.471], [-5.996, -0.088, -12.204], [-6.051, 2.669, -12.038], [-0.242, 3.682, -11.95], [-9.284, -1.741, -11.786], [-10.783, 2.64, -10.414], [-4.777, 2.705, -10.359], [-1.485, 2.764, -10.337], [-7.74, 2.732, -10.314], [-9.369, -0.143, -10.279], [-3.112, 0.025, -10.268], [-6.198, 0.018, -10.21], [-3.117, 1.87, -9.823], [-9.262, 1.698, -9.683], [-4.649, -0.905, -9.654], [-1.542, 4.517, -9.659], [-0.075, 1.74, -9.638], [-7.733, -0.894, -9.609], [-6.232, 1.782, -9.554], [-3.113, 1.818, -7.876], [-9.309, 1.77, -7.806], [-1.544, 4.501, -7.793], [-4.651, -0.896, -7.782], [-0.016, 1.765, -7.774], [-7.762, -0.899, -7.75], [-6.218, 1.793, -7.723], [-3.102, 0.031, -7.197], [-1.57, 2.691, -7.194], [-4.64, 2.694, -7.166], [-9.33, -0.018, -7.162], [-10.863, 2.674, -7.158], [-7.777, 2.684, -7.14], [-6.203, -0.012, -7.136], [-9.324, -0.004, -5.283], [-6.209, -0.005, -5.266], [-7.771, 2.685, -5.269], [-3.103, 0.011, -5.303], [-4.651, 2.691, -5.284], [0.004, -0.007, -5.281], [-1.559, 2.691, -5.302], [-0.007, 1.791, -4.675], [-7.768, -0.899, -4.665], [-9.321, 1.787, -4.662], [-4.65, -0.895, -4.672], [-6.208, 1.794, -4.669], [-1.557, 4.483, -4.679], [-3.103, 1.795, -4.67], [0.0, 1.793, -2.781], [-7.765, -0.897, -2.781], [-9.318, 1.793, -2.781], [-4.659, -0.897, -2.781], [-6.212, 1.793, -2.781], [-1.553, 4.483, -2.781], [-3.106, 1.793, -2.781], [-9.318, 0.0, -2.193], [-6.212, 0.0, -2.193], [-7.765, 2.69, -2.193], [-3.106, 0.0, -2.193], [-4.659, 2.69, -2.193], [0.0, 0.0, -2.193], [-1.553, 2.69, -2.193], [-9.318, 0.0, -0.294], [-6.212, 0.0, -0.294], [-7.765, 2.69, -0.294], [-3.106, 0.0, -0.294], [-4.659, 2.69, -0.294], [0.0, 0.0, -0.294], [-1.553, 2.69, -0.294], [0.0, 1.793, 0.294], [-7.765, -0.897, 0.294], [-9.318, 1.793, 0.294], [-4.659, -0.897, 0.294], [-6.212, 1.793, 0.294], [-1.553, 4.483, 0.294], [-3.106, 1.793, 0.294], [0.0, 1.793, 2.193], [-7.765, -0.897, 2.193], [-9.318, 1.793, 2.193], [-4.659, -0.897, 2.193], [-6.212, 1.793, 2.193], [-1.553, 4.483, 2.193], [-3.106, 1.793, 2.193], [-9.318, 0.0, 2.781], [-6.212, 0.0, 2.781], [-7.765, 2.69, 2.781], [-3.106, 0.0, 2.781], [-4.659, 2.69, 2.781], [0.0, 0.0, 2.781], [-1.553, 2.69, 2.781], [-9.322, 0.004, 4.692], [-6.212, -0.001, 4.698], [-7.772, 2.69, 4.688], [-3.101, -0.004, 4.691], [-4.655, 2.687, 4.686], [-0.0, 0.002, 4.699], [-1.552, 2.69, 4.704], [0.004, 1.794, 5.267], [-7.775, -0.897, 5.253], [-9.321, 1.794, 5.266], [-4.652, -0.902, 5.25], [-6.215, 1.802, 5.244], [-1.549, 4.486, 5.267], [-3.108, 1.787, 5.255], [-6.215, 1.813, 7.153], [-4.647, -0.909, 7.171], [-7.78, -0.894, 7.168], [-3.113, 1.775, 7.178], [-10.861, -0.892, 7.197], [-9.32, 1.8, 7.195], [-1.547, 4.486, 7.202], [-6.214, 0.011, 7.661], [-1.561, 2.678, 7.719], [-4.66, 2.679, 7.723], [-7.764, 2.698, 7.734], [-3.109, -0.012, 7.744], [-10.865, -2.679, 7.753], [-9.312, 0.012, 7.757], [-6.205, 0.032, 9.533], [-1.586, 2.655, 9.627], [-4.647, 2.667, 9.681], [-7.756, 2.706, 9.675], [-10.868, -2.669, 9.723], [-3.119, -0.041, 9.722], [-9.298, 0.037, 9.717], [-4.722, -0.91, 10.194], [-7.718, -0.866, 10.225], [-1.554, 4.442, 10.229], [-3.112, 1.754, 10.252], [-0.004, 1.845, 10.263], [-9.296, 1.835, 10.286], [-6.214, 1.77, 10.237], [-6.267, -0.597, 12.519], [-0.648, 3.405, 12.612], [-2.861, 0.991, 13.229], [-8.347, 2.146, 13.26], [0.0, 0.741, 13.137], [-5.435, 2.154, 13.139], [-3.594, 3.815, 14.639], [-9.024, -0.283, 14.704], [-6.537, -1.646, 15.238], [-1.084, 2.409, 15.224], [-5.76, 1.06, 15.71], [-0.292, 5.12, 15.736], [-8.572, 2.462, 17.026], [-3.155, 1.143, 16.962], [-2.334, 3.839, 17.373], [-7.775, -0.222, 17.465], [-10.691, -0.278, 17.907], [-5.274, 3.739, 17.902], [-0.53, -0.048, 19.187], [-6.012, 1.277, 19.232], [-3.475, -0.131, 19.604], [-8.914, 1.218, 19.741], [-2.665, 2.588, 20.052], [-8.115, -1.46, 20.265]]}, "structure_relaxed_in_r2scan": {"lattice_angstrom": [[0.0, 5.38, 0.0], [-10.871, -2.69, 0.0], [5.204, 1.568, 36.183]], "species": ["Sb", "Sb", "Ti", "Ti", "Sb", "Sb", "Sb", "Sb", "Ti", "Ti", "Ti", "Ti", "N", "N", "N", "N", "N", "N", "N", "Al", "Al", "Al", "Al", "Al", "Al", "Al", "N", "N", "N", "N", "N", "N", "N", "Al", "Al", "Al", "Al", "Al", "Al", "Al", "N", "N", "N", "N", "N", "N", "N", "Al", "Al", "Al", "Al", "Al", "Al", "Al", "N", "N", "N", "N", "N", "N", "N", "Al", "Al", "Al", "Al", "Al", "Al", "Al", "N", "N", "N", "N", "N", "N", "N", "Al", "Al", "Al", "Al", "Al", "Al", "Al", "N", "N", "N", "N", "N", "N", "N", "Al", "Al", "Al", "Al", "Al", "Al", "Al", "N", "N", "N", "N", "N", "N", "N", "Al", "Al", "Al", "Al", "Al", "Al", "Al", "N", "N", "N", "N", "N", "N", "N", "Al", "Al", "Al", "Al", "Al", "Al", "Al", "N", "N", "N", "N", "N", "N", "N", "Al", "Al", "Al", "Al", "Al", "Al", "Al", "Sb", "Sb", "Sb", "Sb", "Ti", "Ti", "Sb", "Sb", "Ti", "Ti", "Sb", "Sb", "Sb", "Sb", "Ti", "Ti", "Sb", "Sb", "Sb", "Sb", "Ti", "Ti", "Sb", "Sb"], "cartesian_positions_angstrom": [[-5.426, 1.205, -14.634], [0.028, 5.147, -14.514], [-4.609, 3.869, -14.312], [-10.077, -0.284, -14.397], [-7.597, -1.657, -14.075], [-2.21, 2.348, -13.695], [-8.418, 1.03, -12.764], [-2.775, -0.259, -12.471], [-6.04, -0.108, -12.16], [-6.001, 2.675, -12.018], [-0.213, 3.689, -11.921], [-9.266, -1.768, -11.799], [-10.79, 2.651, -10.352], [-4.767, 2.708, -10.316], [-1.484, 2.766, -10.283], [-7.742, 2.717, -10.25], [-9.375, -0.111, -10.206], [-3.107, 0.03, -10.219], [-6.188, 0.018, -10.174], [-3.108, 1.874, -9.819], [-9.274, 1.713, -9.672], [-4.636, -0.904, -9.648], [-1.54, 4.524, -9.662], [-0.063, 1.744, -9.637], [-7.743, -0.891, -9.624], [-6.23, 1.784, -9.55], [-3.115, 1.821, -7.837], [-9.311, 1.776, -7.769], [-1.542, 4.501, -7.766], [-4.651, -0.896, -7.75], [-0.018, 1.765, -7.742], [-7.761, -0.899, -7.73], [-6.214, 1.793, -7.696], [-3.099, 0.033, -7.203], [-1.568, 2.694, -7.2], [-4.64, 2.696, -7.166], [-9.331, -0.016, -7.172], [-10.865, 2.676, -7.157], [-7.776, 2.687, -7.147], [-6.204, -0.012, -7.144], [-9.322, -0.004, -5.27], [-6.21, -0.004, -5.254], [-7.771, 2.687, -5.257], [-3.104, 0.012, -5.288], [-4.652, 2.69, -5.266], [0.004, -0.006, -5.263], [-1.559, 2.694, -5.285], [-0.007, 1.793, -4.686], [-7.768, -0.897, -4.676], [-9.32, 1.786, -4.672], [-4.65, -0.894, -4.682], [-6.21, 1.794, -4.68], [-1.557, 4.484, -4.688], [-3.102, 1.796, -4.679], [0.0, 1.793, -2.781], [-7.765, -0.897, -2.781], [-9.318, 1.793, -2.781], [-4.659, -0.897, -2.781], [-6.212, 1.793, -2.781], [-1.553, 4.483, -2.781], [-3.106, 1.793, -2.781], [-9.318, 0.0, -2.193], [-6.212, 0.0, -2.193], [-7.765, 2.69, -2.193], [-3.106, 0.0, -2.193], [-4.659, 2.69, -2.193], [0.0, 0.0, -2.193], [-1.553, 2.69, -2.193], [-9.318, 0.0, -0.294], [-6.212, 0.0, -0.294], [-7.765, 2.69, -0.294], [-3.106, 0.0, -0.294], [-4.659, 2.69, -0.294], [0.0, 0.0, -0.294], [-1.553, 2.69, -0.294], [0.0, 1.793, 0.294], [-7.765, -0.897, 0.294], [-9.318, 1.793, 0.294], [-4.659, -0.897, 0.294], [-6.212, 1.793, 0.294], [-1.553, 4.483, 0.294], [-3.106, 1.793, 0.294], [0.0, 1.793, 2.193], [-7.765, -0.897, 2.193], [-9.318, 1.793, 2.193], [-4.659, -0.897, 2.193], [-6.212, 1.793, 2.193], [-1.553, 4.483, 2.193], [-3.106, 1.793, 2.193], [-9.318, 0.0, 2.781], [-6.212, 0.0, 2.781], [-7.765, 2.69, 2.781], [-3.106, 0.0, 2.781], [-4.659, 2.69, 2.781], [0.0, 0.0, 2.781], [-1.553, 2.69, 2.781], [-9.322, 0.003, 4.676], [-6.214, -0.002, 4.684], [-7.772, 2.69, 4.676], [-3.104, -0.005, 4.68], [-4.656, 2.688, 4.673], [-0.003, -0.002, 4.685], [-1.555, 2.686, 4.688], [0.004, 1.792, 5.274], [-7.776, -0.897, 5.268], [-9.32, 1.791, 5.278], [-4.656, -0.902, 5.267], [-6.214, 1.801, 5.257], [-1.554, 4.481, 5.28], [-3.11, 1.785, 5.271], [-6.214, 1.814, 7.144], [-4.657, -0.91, 7.168], [-7.782, -0.892, 7.164], [-3.116, 1.771, 7.173], [-10.862, -0.899, 7.174], [-9.319, 1.791, 7.182], [-1.558, 4.476, 7.192], [-6.218, 0.019, 7.704], [-1.556, 2.663, 7.748], [-4.663, 2.676, 7.769], [-7.761, 2.694, 7.762], [-3.118, -0.016, 7.776], [-10.868, -2.687, 7.771], [-9.323, 0.005, 7.793], [-6.214, 0.048, 9.554], [-1.57, 2.634, 9.627], [-4.639, 2.675, 9.689], [-7.762, 2.71, 9.661], [-10.878, -2.694, 9.679], [-3.13, -0.041, 9.722], [-9.319, 0.029, 9.729], [-4.74, -0.906, 10.224], [-7.73, -0.868, 10.232], [-1.554, 4.423, 10.217], [-3.1, 1.759, 10.274], [-0.014, 1.802, 10.371], [-9.304, 1.839, 10.28], [-6.221, 1.798, 10.359], [-6.357, -0.698, 12.509], [-0.865, 3.68, 12.695], [-2.905, 1.099, 13.195], [-8.482, 2.212, 13.216], [-0.025, 1.017, 13.193], [-5.622, 2.01, 13.171], [-3.741, 3.886, 14.644], [-9.205, -0.127, 14.804], [-6.706, -1.539, 15.272], [-1.279, 2.502, 15.297], [-5.971, 1.156, 15.806], [-0.455, 5.193, 15.77], [-8.753, 2.541, 17.073], [-3.348, 1.203, 16.992], [-2.508, 3.909, 17.397], [-7.949, -0.141, 17.514], [-10.877, -0.214, 17.9], [-5.453, 3.796, 17.882], [-0.725, 0.02, 19.196], [-6.194, 1.358, 19.262], [-3.65, -0.081, 19.604], [-9.086, 1.276, 19.724], [-2.79, 2.634, 20.038], [-8.236, -1.418, 20.255]]}}], "notes_on_the_results": {"notes": ["the search could add or remove atoms at the chemical potentials given, as if from a reservoir, and the interface energy includes what that gained; had the two crystals been their only source, with pure elements left over, the same cells would give 2.22 J/m², or less if those elements reacted in turn"]}, "run_times": ["structure search with the learned potential PET-MAD, 2 runs (144 to 162 atoms): 636 to 711 s each on 16 vCPUs (AMD EPYC).", "r²SCAN relaxation in our DFT code, 2 runs (144 to 162 atoms): 439 to 611 s each on 16 vCPUs (Intel Xeon).", "r²SCAN single point in our DFT code (144 atoms): 1,111 s on 16 vCPUs (Intel Xeon).", "r²SCAN single point in our DFT code (162 atoms): 217 s on 16 vCPUs (Intel Xeon)."]}